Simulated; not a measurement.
{"formula": "AgTaCl6", "space_group": "R-3", "property": "relaxed structure and formation energy", "method": {"name": "r²SCAN+rVV10", "program": "dft"}, "notes": ["A learned potential took the relaxation's first steps, and DFT finished it. No distortion of lower symmetry was looked for, except any that an order of spins or orbitals brings, so the crystal may be unstable against one.", "The values with spin–orbit coupling rest on a further run, with no atom moved. All the others leave it out.", "The hull is built from a list of measured and predicted phases of these elements, in the same method. Most of those were relaxed by a learned potential and then loosely by DFT, which in a few left the potential's cell as it was.", "In our tests the cohesive energies of 22 transition metals missed by 0.4 eV per atom on average, and a compound carries its elements' errors in proportion.", "The formation energy is relative to fcc Ag, bcc Ta and Cl₂ molecules.", "Our list of phases has no other structure of this formula, so none was compared.", "r²SCAN+rVV10 puts Cu's and Ag's filled d levels too high, so such a compound's gap is typically 1 to 2 eV too narrow, and can close."], "values": {"formation_energy_eV_per_atom": -1.411, "energy_above_hull_meV_per_atom": 0, "cohesive_energy_eV_per_atom": 3.83, "band_gap_eV": 2.17, "gap_is_direct": true, "least_direct_gap_eV": 2.17, "density_g_per_cm3": 4.33, "volume_Å3_per_atom": 24.01, "magnetic_order": "none", "formation_energy_with_spin_orbit_eV_per_atom": -1.408, "band_gap_with_spin_orbit_eV": 2.11, "least_direct_gap_with_spin_orbit_eV": 2.11, "dimensions_of_bonding": 3, "is_polar": false, "nearest_neighbours_Å": {"Ta–Cl": 2.36, "Ag–Cl": 2.7}, "neighbours": {"Ag": "6 Cl at 2.70 Å [AgCl₆ octahedron]", "Ta": "6 Cl at 2.36 Å [TaCl₆ octahedron]", "Cl": "1 Ta at 2.36 Å and 1 Ag at 2.70 Å (Ta–Cl–Ag 130°)"}, "lowest_mixture_of_other_formulas": [{"formula": "TaCl5", "space_group": "C2/m", "share_of_atoms": 0.75, "formation_energy_eV_per_atom": -1.654, "structure_is_from": "the Materials Project"}, {"formula": "AgCl", "space_group": "Fm-3m", "share_of_atoms": 0.25, "formation_energy_eV_per_atom": -0.673, "structure_is_from": "the Materials Project"}], "energy_above_that_mixture_meV_per_atom": -2}, "structure": {"cell": {"a": 6.216, "c": 17.222}, "sites": [["Ag", "3a", 0, 0, 0], ["Ta", "3b", 0, 0, 0.5], ["Cl", "18f", 0.0199, 0.3202, 0.4214]], "relaxed_in": "r²SCAN+rVV10", "before_relaxation": {"source": "a calculated one from the Alexandria database", "space_group": "R-3", "cell": {"a": 6.497, "c": 17.591}, "sites": [["Ag", "3a", 0, 0, 0], ["Ta", "3b", 0, 0, 0.5], ["Cl", "18f", 0.002, 0.3001, 0.4225]]}}, "notes_on_the_results": {"notes": ["Through its 6 Cl, Ag shares corners with 6 Ta. Through its 6 Cl, Ta shares corners with 6 Ag.", "No moments survive from a start with parallel spins.", "The band gap is direct, at the zone-boundary point k = (0, 0.5, 1). Here k is in the reciprocal axes of the conventional cell."], "on_the_method": {"known_error": "On compounds with a large volume per atom in our tests, it missed measured formation enthalpies by 0.06 eV per atom and volumes by 1.7% on average. Its competing phases and elements may have used any of our builds. Put on one zero, their energies agreed within 0.13 meV per atom in nine of ten, but about one magnetic run in fifty ended in another state."}}, "run_times": {"relaxation_and_ground_state": ["The learned potential PET-MAD, first guess at the structure, which DFT may not use (8 atoms): 13 s on 4 vCPUs (Intel Xeon).", "r²SCAN+rVV10 single point, 3 runs (8 atoms): from 5 s (50 k-points) to 10 s (6×6×6 k-mesh) on 4 vCPUs (AMD EPYC), summing to 22 s.", "r²SCAN+rVV10 relaxation (8 atoms, 4×4×4 k-mesh, 6 steps): 10 s on 4 vCPUs (AMD EPYC).", "r²SCAN+rVV10 single point with band energies, 2 runs (8 atoms, 4×4×4 k-mesh): 9 s (bands at 30 k-points) and 10 s (bands at 68 k-points) on 4 vCPUs (AMD EPYC).", "r²SCAN+rVV10+SOC single point with band energies (8 atoms, 50 k-points, bands at 8 k-points): 5 s on 16 vCPUs (AMD EPYC).", "Together these used 5.6 vCPU-minutes."]}}